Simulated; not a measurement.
{"formula": "SbI3", "space_group": "R-3", "property": "point defect", "of": {"defect": "Te on Sb's site"}, "method": {"name": "HSE06 supercell at one k-point, with the atoms held where r²SCAN+rVV10 left them after a search in PBEsol, and corrected for its size", "program": "VASP 6.6.1, with our DFT code for the band gap and the permittivities, and pydefect 0.10.1 for the correction"}, "notes": ["Charges from +1 to −1 were calculated, in a supercell of 48 atoms whose images lie 13.3 Å apart. There, at one mean-value k-point, away from Γ, VASP relaxed eleven defect structures with PBEsol, and then, with r²SCAN+rVV10, the best at each charge that the defect held. A relaxation stops, often at its first step in the second functional, once it is predicted to gain under 4 meV more in the first or 8 meV in the second, and that gain is counted. One that runs out of steps may have up to 50 meV left. The size correction (after Kumagai and Oba) uses a static permittivity of 7 to 22 by axis.", "Only the nearest neighbours are listed, so longer bonds may be left out.", "The remaining notes are on the crystal's structure and ground state.", "The gap of a halide in r²SCAN+rVV10 is typically 25 to 35% too narrow, by our tests.", "With spin–orbit coupling a gap in r²SCAN+rVV10 is usually too narrow, so it needn't be nearer the real one than the gap without."], "caution": "Some of these results are doubtful; see the notes after them.", "structure": {"cell": {"a": 7.424, "c": 20.703}, "sites": [["Sb", "6c", 0, 0, 0.1683], ["I", "18f", 0.0058, 0.3366, 0.919]], "relaxed_in": "r²SCAN+rVV10", "starting_structure": "a measured one from the Crystallography Open Database"}, "values": {"host_band_gap_eV": 2.61, "stable_charges": [1, 0, -1], "transition_levels": [{"charges": "+1/0", "above_valence_band_eV": 1.22, "below_conduction_band_eV": 1.39}, {"charges": "0/-1", "above_valence_band_eV": 1.23, "below_conduction_band_eV": 1.39}]}, "ground_state": {"method": "r²SCAN+rVV10", "program": "our DFT code", "energy_above_hull_meV_per_atom": 0, "magnetic_order": "none"}, "notes_on_the_results": {"notes": ["VASP then ran HSE06 on three of the defect's structures and on the perfect cell, with the atoms held. Those are the states that were stable in r²SCAN or might become so, and the hybrid hasn't tested any other charge. The valence-band top is the perfect cell's highest level, moved by r²SCAN's step from its k-point to the true top, and the gap of 2.6 eV is HSE06's by our DFT code. These values leave out spin–orbit coupling, which narrows the ground state's gap by 0.41 eV.", "As the Fermi level rises through the gap, the defect's charge goes from +1 to 0, then −1. (+1/0) lies 1.22 eV above the valence-band top and 1.39 eV below the conduction-band bottom. (0/−1) lies 1.23 eV above the valence-band top and 1.39 eV below the conduction-band bottom.", "Counting from the valence-band top, the study from r²SCAN+rVV10's energies, in the same gap, has (+1/0) at 1.20 eV; (0/−1) at 1.35 eV.", "At a charge of +1, it has 6 I at 2.94 to 3.02 Å, where Sb had 6 I at 3.00 to 3.07 Å. At a charge of 0, with one unpaired electron and 71% of the atoms' spin on one Te and one I, it has 6 I at 2.91 to 3.41 Å, where Sb had 6 I at 3.00 to 3.07 Å. At a charge of −1, it has 4 I at 2.89 to 3.03 Å, where Sb had 6 I at 3.00 to 3.07 Å (of which 2 I are now 3.69 to 3.72 Å away).", "The charge 0 is stable by only 0.01 eV, which is within this method's error, so it may not be stable at all. HSE06 often makes so wide a gap too narrow, by a few tenths of an eV or, in the widest, by over 2 eV, so levels may lie further from one edge or both than is given, and one just inside the true gap may be missed."], "on_the_method": {"known_error": "Twenty donors' levels were 0.13 eV from measured ones on average, but the eight deeper than 0.1 eV were 0.3 off and the worst 1.2."}}, "run_times": {"this_property": ["Our DFT code, r²SCAN single point, 2 runs (8 atoms): 9 s (3×3×3 k-mesh) and 13 s (5×5×5 k-mesh) on 4 vCPUs (AMD EPYC).", "Our DFT code, r²SCAN single point with band energies, 3 runs (8 atoms, 3×3×3 k-mesh): from 11 s (bands at 15 k-points) to 17 s (bands at 51 k-points) on 4 vCPUs (AMD EPYC), summing to 43 s.", "Our DFT code, HSE06 single point with band energies (8 atoms, 3×3×3 k-mesh, bands at 6 k-points): 50 s on 16 vCPUs (AMD EPYC).", "Our DFT code, r²SCAN single point with band energies (8 atoms, 4×4×4 k-mesh, bands at 4 k-points): 12 s on 4 vCPUs (AMD EPYC).", "Our DFT code, r²SCAN DFPT Γ-point phonons, permittivity and Born charges with their ground state (8 atoms, 4×4×4 k-mesh, further k-points of its own for the field's response): 23 s on 16 vCPUs (AMD EPYC).", "pydefect, finite-size charge corrections, 12 runs: 2 to 3 s each on 4 vCPUs, summing to 25 s.", "Its runs, timed or not, include those on the perfect crystal, and the semilocal search for the defect's structures."]}}